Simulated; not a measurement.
{"series": "Core levels after a step on several surfaces: first TiCl₄ dissociates at its bond to Cl; then the fragment gives Cl to the face; and in this step the fragment gives Cl to the face", "what_changes": "the surface", "about": "These values are gathered from the members' own records, and the series may have further members that aren't given here. A pair of members is compared in the methods that have both. The methods disagree on it if two put it in opposite orders, each by more than any stated margin, and it's otherwise too close to tell if one is within that margin. Signs are counted likewise. A percentage is null where the mean size is within the margin. Agreement between methods doesn't show that they're right.", "quantities": [{"quantity": "Ti 2p3/2 binding energy from the Fermi level, in eV", "methods_and_checks": ["Plane-wave PAW DFT in VASP 6.6.1, as the difference of total energies with and without a core hole, corrected on a surface for the hole's periodic images. Each functional takes the same structure, which r²SCAN+rVV10 in our DFT code relaxed, mostly from a learned potential's proposal. Each element's binding energies are tied to one measured line, so the functionals' agreement on their size shows little, and it's their changes between members that test them. The runs have a frozen core, and on our test molecules r²SCAN's 2p shifts of Al, Si, P and S were on average 6 to 7% larger than all-electron PySCF's, by up to 0.6 eV, and some metals' were off by as large a share or more. A small shift whose initial- and final-state parts nearly cancel can be off by a larger one. A member with unlike atoms of an element gives the sort that its note names. Unless the quantity names an element, that atom can be of another element from one member to the next, as the one that binds comes first. Outside metals each face has its own zero, its vacuum level, so a change of binding energy between faces includes that of their potentials, and spectra wouldn't show it as it stands. Members can differ in their site and coverage, and their own records have the known errors."], "members": [{"member": "bare Mo(110)", "note": "2p3/2 of Ti in ClTi, bonded to Cl, and to 4 Mo of the surface; its own record has a doubt; its sort is unchecked against measurements. The runs have no spin, and for such a Ti cases with and without spin compare poorly.", "RPBE": 453.87, "PBEsol": 453.87}, {"member": "bare Ru(0001)", "note": "2p3/2 of Ti in ClTi, bonded to Cl, and to 3 Ru of the surface; its own record has a doubt; its sort is unchecked against measurements. The runs have no spin, and for such a Ti cases with and without spin compare poorly.", "RPBE": 454.16, "PBEsol": 454.16}, {"member": "bare W(110)", "note": "2p3/2 of Ti in ClTi, bonded to Cl, and to 4 W of the surface; its own record has a doubt; its sort is unchecked against measurements. The runs have no spin, and for such a Ti cases with and without spin compare poorly.", "RPBE": 453.87, "PBEsol": 453.87}]}, {"quantity": "Cl 2p3/2 binding energy from the Fermi level, in eV", "methods_and_checks": ["Plane-wave PAW DFT in VASP 6.6.1, as the difference of total energies with and without a core hole, corrected on a surface for the hole's periodic images. Each functional takes the same structure, which r²SCAN+rVV10 in our DFT code relaxed, mostly from a learned potential's proposal. Each element's binding energies are tied to one measured line, so the functionals' agreement on their size shows little, and it's their changes between members that test them. The runs have a frozen core, and on our test molecules r²SCAN's 2p shifts of Al, Si, P and S were on average 6 to 7% larger than all-electron PySCF's, by up to 0.6 eV, and some metals' were off by as large a share or more. A small shift whose initial- and final-state parts nearly cancel can be off by a larger one. A member with unlike atoms of an element gives the sort that its note names. Unless the quantity names an element, that atom can be of another element from one member to the next, as the one that binds comes first. Outside metals each face has its own zero, its vacuum level, so a change of binding energy between faces includes that of their potentials, and spectra wouldn't show it as it stands. Members can differ in their site and coverage, and their own records have the known errors."], "members": [{"member": "bare Mo(110)", "note": "2p3/2 of Cl, bonded to 3 Mo of the surface; its sort is unchecked against measurements", "r²SCAN": 199.35, "RPBE": 199.38, "PBEsol": 199.42}, {"member": "bare Ru(0001)", "note": "2p3/2 of Cl, bonded to 3 Ru of the surface; its sort is unchecked against measurements", "r²SCAN": 198.86, "RPBE": 198.94, "PBEsol": 198.99}, {"member": "bare W(110)", "note": "2p3/2 of Cl, bonded to 3 W of the surface; its sort is unchecked against measurements", "r²SCAN": 199.59, "RPBE": 199.62, "PBEsol": 199.65}], "agreement": {"margin": 0.1, "all methods": {"on_each_member's_sign": {"agree": 3, "disagree": 0}, "on_each_pair's_order": {"agree": 3, "disagree": 0}}, "RPBE against r²SCAN": {"on_each_member's_sign": {"agree": 3, "disagree": 0}, "on_each_pair's_order": {"agree": 3, "disagree": 0}, "mean_difference": 0.0467, "mean_absolute_difference_as_percent_of_the_mean_size": 0.0, "mean_absolute_difference_in_changes_between_members_as_percent_of_their_mean_size": 6.8}, "PBEsol against r²SCAN": {"on_each_member's_sign": {"agree": 3, "disagree": 0}, "on_each_pair's_order": {"agree": 3, "disagree": 0}, "mean_difference": 0.0867, "mean_absolute_difference_as_percent_of_the_mean_size": 0.0, "mean_absolute_difference_in_changes_between_members_as_percent_of_their_mean_size": 9.6}}}, {"quantity": "shift from the substrate's own line, of a surface atom that the species has changed, in eV", "methods_and_checks": ["Plane-wave PAW DFT in VASP 6.6.1, as the difference of total energies with and without a core hole, corrected on a surface for the hole's periodic images. Each functional takes the same structure, which r²SCAN+rVV10 in our DFT code relaxed, mostly from a learned potential's proposal. Each element's binding energies are tied to one measured line, so the functionals' agreement on their size shows little, and it's their changes between members that test them. The runs have a frozen core, and on our test molecules r²SCAN's 2p shifts of Al, Si, P and S were on average 6 to 7% larger than all-electron PySCF's, by up to 0.6 eV, and some metals' were off by as large a share or more. A small shift whose initial- and final-state parts nearly cancel can be off by a larger one. A member with unlike atoms of an element gives the sort that its note names. Unless the quantity names an element, that atom can be of another element from one member to the next, as the one that binds comes first. Outside metals each face has its own zero, its vacuum level, so a change of binding energy between faces includes that of their potentials, and spectra wouldn't show it as it stands. Members can differ in their site and coverage, and their own records have the known errors."], "members": [{"member": "bare Mo(110)", "note": "3d5/2 of surface Mo bonded to 10 Mo, and to Cl of the species; its sort is unchecked against measurements", "r²SCAN": -0.12, "RPBE": -0.14, "PBEsol": -0.13}, {"member": "bare Ru(0001)", "note": "3d5/2 of surface Ru bonded to 9 Ru, and to Ti of the species; its sort is unchecked against measurements", "r²SCAN": -0.46, "RPBE": -0.44, "PBEsol": -0.44}, {"member": "bare W(110)", "note": "4f7/2 of surface W bonded to 10 W, and to Cl of the species; its sort is unchecked against measurements", "r²SCAN": -0.13, "RPBE": -0.13, "PBEsol": -0.12}], "agreement": {"margin": 0.1, "all methods": {"on_each_member's_sign": {"agree": 3, "disagree": 0}, "on_each_pair's_order": {"agree": 2, "disagree": 0, "too_close_to_tell": 1}}, "RPBE against r²SCAN": {"on_each_member's_sign": {"agree": 3, "disagree": 0}, "on_each_pair's_order": {"agree": 2, "disagree": 0, "too_close_to_tell": 1}, "mean_difference": 0.0, "mean_absolute_difference_as_percent_of_the_mean_size": 5.6, "mean_absolute_difference_in_changes_between_members_as_percent_of_their_mean_size": 11.8}, "PBEsol against r²SCAN": {"on_each_member's_sign": {"agree": 3, "disagree": 0}, "on_each_pair's_order": {"agree": 2, "disagree": 0, "too_close_to_tell": 1}, "mean_difference": 0.00667, "mean_absolute_difference_as_percent_of_the_mean_size": 5.6, "mean_absolute_difference_in_changes_between_members_as_percent_of_their_mean_size": 8.8}}}]}